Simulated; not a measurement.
{"material": "amorphous SiO₂/largely crystalline HfO₂ with an oxide layer of 75% Ca and 25% Na", "family": "dipole layers between amorphous silica and largely crystalline hafnia", "design": {"dopant": "Ca", "codopant": "Na", "share": 25}, "added_cations_1e14_per_cm2": {"Ca": 5.44, "Na": 1.81}, "method": "Learned potentials made this structure. NEP89 quenched the two films, and PET-MAD relaxed them, and then, with every mass set to 25 u, melted the middle of the stack at 5000 K, held it at 3200 K for 4.5 ps, cooled it to 1400 K in 9 ps and then to 100 K, and relaxed it. r²SCAN at 500 eV (PAW, Γ point, dipole correction) then relaxed it for up to 12 steps, towards 0.12 eV/Å. Atoms tagged 0 stayed where the potentials put them, and those tagged 2 moved as one body. The undoped stacks' and crystalline oxides' values were calculated beforehand in the DFT code, with the same PAW files. A threshold shift is the vacuum step of a blank, which is the same stack with a layer of HfO₂, less this stack's.", "check_against_measurements": "This method missed its check: for six elements, differences between mean shifts were 0.32 V off, where 0.25 was allowed and predicting no change gives 0.44. That supports a large change's direction, and not its size. The other quantities are unchecked. No measured shift was compared for Ca. No measured shift was compared for Na.", "limits": "There is no silicon channel, gate metal or fixed charge, and the layer was put at the interface by hand. The potentials have no explicit long-range electrostatics. PET-MAD's energies favour large dipoles more than r²SCAN's do, so it probably exaggerates differences between layers. The slab's free faces can set its gap. The melt's height is fixed by an assumed volume for each oxide, which the added thickness mostly repeats.", "note": "This is one small glass. Its step scatters from glass to glass by 0.6 to 1.2 V, depending on the layer, so only the mean of many is a prediction. A state's shares are as the DFT code divides it among the atoms, and another division would give other shares.", "zero_of_the_shifts": "The blank only adds HfO₂ to HfO₂, which should shift nothing, yet its vacuum step lies 0.26 ± 0.05 V from that of the stack with no layer, for an unknown cause. So the zero of these shifts is unsure by about that much, and those from the blank were mostly more negative than the measured ones.", "threshold_shift_of_all_cells_V": {"mean": -1.138, "standard_error": 0.086, "cells": 128, "mean_from_the_stack_with_no_layer": -0.874}, "r2SCAN": {"vacuum_step_hafnia_less_silica_eV": 0.231, "slab_gap_eV": 4.072, "highest_filled_state_shares": {"Si": 0.0, "O": 0.95, "Hf": 0.04, "Na": 0.0, "Ca": 0.0}, "lowest_empty_state_shares": {"Si": 0.19, "O": 0.67, "Hf": 0.03, "Na": 0.05, "Ca": 0.05}, "threshold_shift_V": -1.603, "largest_force_left_eV_per_angstrom": 0.422, "dopants": {"Ca": {"effective_coordination_number": 4.67, "oxygen_bond_angstrom": 2.326, "share_of_its_oxygens_on_Si": 0.36, "share_of_its_oxygens_on_Hf": 0.68}, "Na": {"effective_coordination_number": 4.12, "oxygen_bond_angstrom": 2.342, "share_of_its_oxygens_on_Si": 1.0, "share_of_its_oxygens_on_Hf": 0.12}}, "Si_O_Si_bridges": 45, "oxygens_on_one_Si": 7, "O_O_bonds": 0}, "structure_from_the_learned_potentials": {"cell_angstrom": [10.5, 10.5, 28.0], "elements": "Si Si Si O Si O Si O O O O Si Si Si Si O O Si O Si Si O O Si O Si O O Si O O Si O Si O Si Si O Si Si Si O O O O O O O O Si O O O O Si O O O O O O O O O O O O O O O O O O Hf Hf O O O O O O O O O Hf O O O O O O O O Hf O O O Hf O Hf O O Hf O Hf Hf Hf O O O Hf O O Hf Hf O O Hf O O Hf Hf O O O Hf Hf O O Hf Hf O Hf O O O O Hf Hf O O Hf O O Na Ca O Na O O Ca Ca O O Ca O Ca O Ca", "tags": "101111000111011101011101101001101000010001110000010101001001000001010111211112112111222122212111221211221122222222112222112121111211212112121221111111111111111", "positions_angstrom": [[2.899, 6.735, 11.192], [4.583, 10.281, 5.967], [5.817, 6.186, 11.144], [0.941, 10.328, 11.021], [1.916, 9.664, 12.183], [8.346, 3.76, 9.913], [7.96, 3.932, 8.352], [3.571, 0.845, 5.209], [2.392, 4.998, 7.471], [1.631, 3.108, 12.766], [6.036, 6.844, 9.57], [7.799, 4.536, 13.117], [2.43, 1.911, 5.726], [4.197, 0.581, 11.109], [4.571, 3.288, 10.219], [3.268, 0.645, 9.77], [4.439, 0.126, 7.57], [1.762, 4.025, 11.481], [9.932, 1.533, 7.225], [9.468, 4.679, 10.664], [9.828, 10.275, 10.737], [4.357, 6.483, 11.813], [4.771, 2.489, 8.748], [5.834, 9.078, 12.539], [5.465, 4.584, 10.419], [3.667, 1.329, 8.371], [0.747, 6.667, 9.075], [2.744, 3.464, 5.298], [8.448, 7.494, 6.524], [2.362, 8.213, 11.6], [3.192, 0.234, 12.313], [3.612, 7.319, 6.254], [1.926, 5.622, 11.844], [7.721, 10.218, 5.785], [0.664, 5.128, 5.605], [2.115, 6.365, 8.302], [6.062, 6.389, 7.992], [9.183, 0.394, 12.027], [2.249, 4.91, 5.846], [8.604, 1.15, 8.079], [9.87, 1.815, 5.621], [2.999, 3.585, 10.481], [3.117, 6.498, 9.584], [9.578, 8.714, 10.206], [9.361, 3.34, 5.284], [0.924, 1.578, 5.156], [7.606, 2.42, 7.894], [9.434, 7.773, 7.802], [8.337, 8.736, 5.483], [9.838, 7.374, 9.32], [4.711, 6.505, 7.132], [4.981, 2.021, 11.258], [7.852, 10.403, 7.398], [8.166, 5.28, 14.527], [9.651, 4.77, 6.028], [9.295, 4.494, 7.6], [9.074, 6.181, 10.12], [6.132, 10.405, 5.44], [3.072, 6.178, 5.198], [9.153, 4.556, 12.229], [4.128, 8.732, 5.668], [7.008, 7.414, 7.218], [8.808, 6.131, 5.693], [6.715, 4.896, 7.982], [2.352, 7.602, 7.264], [1.375, 9.821, 13.672], [8.712, 0.802, 5.042], [5.243, 9.838, 11.11], [2.51, 1.845, 7.353], [9.107, 0.672, 9.526], [6.633, 5.37, 12.394], [0.437, 4.059, 10.47], [8.543, 1.663, 22.885], [3.013, 6.955, 18.862], [8.312, 10.416, 18.769], [1.868, 3.789, 17.007], [4.409, 8.64, 19.345], [8.513, 3.414, 20.93], [9.608, 3.77, 17.216], [7.08, 1.65, 18.955], [0.858, 8.649, 22.958], [1.744, 10.11, 17.0], [7.187, 5.014, 18.581], [1.877, 5.158, 19.209], [4.668, 5.152, 21.414], [8.547, 8.656, 22.894], [8.51, 10.403, 20.938], [4.353, 7.106, 17.317], [5.787, 3.405, 21.118], [3.297, 1.656, 22.897], [8.516, 6.914, 20.929], [4.345, 10.223, 17.319], [0.543, 6.908, 21.129], [3.009, 3.403, 18.775], [4.396, 5.268, 19.211], [9.655, 5.177, 19.314], [3.299, 8.647, 22.885], [7.257, 6.905, 22.511], [1.928, 1.694, 18.794], [9.923, 5.16, 21.416], [5.237, 5.115, 15.472], [7.176, 8.644, 19.116], [7.252, 3.409, 22.511], [3.264, 6.885, 20.937], [8.288, 6.858, 18.739], [2.921, 10.437, 18.781], [9.923, 8.655, 21.428], [3.258, 10.408, 20.94], [3.258, 3.396, 20.931], [3.297, 5.143, 22.891], [9.924, 1.657, 21.423], [0.856, 1.658, 22.953], [0.854, 5.157, 22.949], [7.255, 10.407, 22.519], [5.706, 8.676, 17.774], [9.678, 6.89, 17.312], [0.535, 3.407, 21.132], [2.008, 10.403, 22.528], [6.108, 8.653, 22.942], [0.536, 10.404, 21.145], [5.51, 5.386, 17.412], [0.546, 5.246, 17.733], [6.102, 5.156, 22.94], [9.581, 10.154, 17.264], [8.544, 5.164, 22.881], [8.303, 3.275, 18.832], [5.541, 1.527, 17.467], [4.882, 8.651, 13.802], [7.174, 2.76, 16.7], [2.007, 6.899, 22.521], [0.431, 8.643, 17.672], [1.848, 8.691, 19.156], [4.666, 1.657, 21.42], [9.673, 8.617, 19.304], [6.104, 1.662, 22.944], [9.602, 1.668, 19.212], [6.842, 7.062, 17.09], [4.675, 8.651, 21.418], [8.526, 3.502, 15.541], [5.782, 10.406, 21.134], [4.908, 1.473, 15.462], [2.007, 3.403, 22.519], [5.789, 6.901, 21.12], [1.65, 6.92, 17.291], [7.308, 1.575, 11.754], [7.148, 0.807, 14.859], [7.5, 3.018, 13.617], [6.937, 8.954, 9.672], [6.85, 10.329, 17.114], [6.504, 7.721, 11.866], [6.181, 6.753, 14.39], [3.428, 10.054, 15.06], [9.606, 1.953, 15.109], [4.569, 3.417, 17.432], [0.242, 1.381, 13.272], [6.838, 10.18, 13.09], [0.368, 1.576, 17.159], [4.394, 1.572, 19.224], [3.795, 3.468, 15.267]]}, "structure_after_r2SCAN": {"cell_angstrom": [10.5, 10.5, 28.0], "elements": "Si Si Si O Si O Si O O O O Si Si Si Si O O Si O Si Si O O Si O Si O O Si O O Si O Si O Si Si O Si Si Si O O O O O O O O Si O O O O Si O O O O O O O O O O O O O O O O O O Hf Hf O O O O O O O O O Hf O O O O O O O O Hf O O O Hf O Hf O O Hf O Hf Hf Hf O O O Hf O O Hf Hf O O Hf O O Hf Hf O O O Hf Hf O O Hf Hf O Hf O O O O Hf Hf O O Hf O O Na Ca O Na O O Ca Ca O O Ca O Ca O Ca", "tags": "101111000111011101011101101001101000010001110000010101001001000001010111211112112111222122212111221211221122222222112222112121111211212112121221111111111111111", "positions_angstrom": [[2.808, 6.7, 11.171], [4.583, 10.281, 5.967], [5.702, 6.172, 11.111], [0.843, 10.338, 10.86], [1.749, 9.638, 12.04], [8.289, 3.772, 9.93], [7.96, 3.932, 8.352], [3.571, 0.845, 5.209], [2.392, 4.998, 7.471], [1.573, 3.111, 12.817], [5.975, 6.835, 9.552], [7.736, 4.564, 13.022], [2.43, 1.911, 5.726], [4.097, 0.582, 11.154], [4.488, 3.278, 10.218], [3.263, 0.612, 9.753], [4.439, 0.126, 7.57], [1.672, 3.977, 11.474], [9.932, 1.533, 7.225], [9.406, 4.701, 10.666], [9.728, 10.228, 10.688], [4.24, 6.414, 11.827], [4.771, 2.489, 8.748], [5.693, 8.963, 12.636], [5.344, 4.593, 10.381], [3.667, 1.329, 8.371], [0.745, 6.663, 9.075], [2.744, 3.464, 5.298], [8.448, 7.494, 6.524], [2.237, 8.184, 11.493], [3.016, 0.185, 12.27], [3.612, 7.319, 6.254], [1.819, 5.585, 11.79], [7.721, 10.218, 5.785], [0.664, 5.128, 5.605], [2.115, 6.365, 8.302], [6.062, 6.389, 7.992], [9.048, 0.253, 11.992], [2.249, 4.91, 5.846], [8.604, 1.15, 8.079], [9.87, 1.815, 5.621], [2.898, 3.539, 10.466], [3.109, 6.476, 9.576], [9.488, 8.669, 10.193], [9.361, 3.34, 5.284], [0.924, 1.578, 5.156], [7.606, 2.42, 7.894], [9.434, 7.773, 7.802], [8.337, 8.736, 5.483], [9.828, 7.359, 9.301], [4.711, 6.505, 7.132], [4.84, 2.038, 11.299], [7.852, 10.403, 7.398], [7.784, 5.042, 14.581], [9.651, 4.77, 6.028], [9.295, 4.494, 7.6], [9.028, 6.158, 10.016], [6.132, 10.405, 5.44], [3.072, 6.178, 5.198], [9.137, 4.848, 12.248], [4.128, 8.732, 5.668], [7.008, 7.414, 7.218], [8.808, 6.131, 5.693], [6.715, 4.896, 7.982], [2.352, 7.602, 7.264], [1.072, 9.732, 13.476], [8.712, 0.802, 5.042], [5.238, 9.937, 11.27], [2.51, 1.845, 7.353], [9.065, 0.67, 9.518], [6.563, 5.384, 12.31], [0.333, 3.969, 10.502], [7.804, 1.344, 22.673], [2.287, 6.618, 18.658], [7.549, 10.103, 18.602], [1.119, 3.432, 16.821], [3.67, 8.319, 19.131], [7.774, 3.095, 20.718], [8.862, 3.411, 17.019], [6.37, 1.386, 18.666], [0.12, 8.33, 22.746], [0.988, 9.827, 16.902], [6.474, 4.656, 18.299], [1.15, 4.832, 18.985], [3.928, 4.832, 21.203], [7.808, 8.336, 22.682], [7.771, 10.083, 20.726], [3.631, 6.758, 17.106], [5.048, 3.085, 20.906], [2.558, 1.336, 22.685], [7.777, 6.594, 20.717], [3.641, 9.869, 17.09], [-0.196, 6.588, 20.917], [2.321, 3.084, 18.563], [3.676, 4.944, 19.011], [8.925, 4.862, 19.095], [2.56, 8.327, 22.673], [6.518, 6.585, 22.299], [1.238, 1.386, 18.691], [9.184, 4.84, 21.204], [4.64, 4.811, 15.237], [6.44, 8.304, 18.923], [6.513, 3.09, 22.299], [2.525, 6.566, 20.725], [7.564, 6.535, 18.521], [2.226, 10.116, 18.585], [9.184, 8.335, 21.216], [2.519, 10.089, 20.728], [2.52, 3.076, 20.719], [2.558, 4.823, 22.679], [9.185, 1.338, 21.211], [0.117, 1.338, 22.741], [0.115, 4.838, 22.737], [6.516, 10.087, 22.307], [4.976, 8.335, 17.574], [8.953, 6.593, 17.118], [-0.204, 3.088, 20.92], [1.269, 10.083, 22.316], [5.369, 8.333, 22.73], [-0.202, 10.085, 20.933], [4.79, 5.05, 17.198], [-0.186, 4.916, 17.519], [5.363, 4.836, 22.728], [8.811, 9.816, 17.028], [7.805, 4.844, 22.67], [7.609, 2.951, 18.662], [4.794, 1.204, 17.11], [4.604, 8.49, 13.739], [6.5, 2.146, 16.192], [1.268, 6.58, 22.31], [-0.26, 8.316, 17.516], [1.129, 8.349, 18.985], [3.928, 1.337, 21.209], [8.935, 8.324, 19.093], [5.366, 1.343, 22.732], [8.882, 1.32, 19.014], [6.148, 6.758, 16.85], [3.936, 8.331, 21.206], [7.91, 3.046, 15.273], [5.043, 10.086, 20.922], [3.898, 1.265, 15.288], [1.268, 3.084, 22.308], [5.05, 6.582, 20.908], [0.922, 6.604, 17.089], [7.034, 1.208, 11.998], [7.568, -0.135, 15.256], [7.54, 2.968, 13.186], [6.904, 8.896, 9.859], [6.135, 9.97, 16.953], [6.324, 7.698, 11.799], [5.766, 6.461, 14.404], [2.971, 9.786, 14.864], [9.151, 1.553, 14.973], [3.886, 3.15, 17.199], [0.014, 1.352, 13.214], [6.802, 9.848, 13.329], [-0.249, 1.306, 17.065], [3.702, 1.253, 18.949], [3.044, 3.255, 14.938]]}, "run_times": ["melt and quench of 2 cells with the learned potential PET-MAD, 64 runs (159 atoms): 2,047 to 5,089 s each on 4 vCPUs (AMD EPYC, Intel Xeon).", "r²SCAN relaxation, 128 runs (159 atoms): 94 to 1,174 s each on 16 vCPUs (AMD EPYC, Intel Xeon).", "HSE06 single point, 4 runs (159 atoms): 416 to 817 s each on 16 vCPUs (AMD EPYC, Intel Xeon)."]}